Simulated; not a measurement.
{"formula": "As2S3", "space_group": "P2_1/c", "property": "an insulator's quasiparticle gap, as photoemission measures it", "method": {"name": "G₀W₀, starting from the crystal as relaxed in r²SCAN+rVV10", "program": "dft", "settings": {"start": "PBE"}, "as_run": ["G₀W₀ from PBE, by the DFT code, on the structure that r²SCAN+rVV10 relaxed in the DFT code, with the screening's full dependence on frequency and without spin–orbit coupling or phonons."], "by_quantity": ["band gap, least direct gap: G₀W₀ from PBE"], "in_general": "One step of many-body perturbation theory corrects a starting functional's band edges for screened exchange and correlation. Excitons, phonons and spin–orbit coupling, which usually lower absorption edges, are left out. Started from r²SCAN it averaged 0.1 eV above 24 simple solids' measured gaps, and started from HSE06 0.3, scattering by 0.2. From r²SCAN, shallow filled d levels left gaps too narrow, by 1.4 eV in CuCl and 0.5 in ZnO, probably partly because our basis is incomplete. The DFT code calculates the quasiparticle levels. Our own scripts extrapolate them in plane waves and k-points, interpolate the corrections onto the crystal's denser bands, and for heavy atoms may estimate spin–orbit coupling from its effect in r²SCAN.", "caveats": ["One step of GW depends on its start. From PBE it usually leaves gaps too narrow, most with shallow filled d levels, or where it more than doubles PBE's gap."]}, "notes": ["G₀W₀ from PBE, by the DFT code, on the structure that r²SCAN+rVV10 relaxed in the DFT code, with the screening's full dependence on frequency and without spin–orbit coupling or phonons."], "caution": "Some of these results are doubtful; see the notes after them.", "structure": {"cell": {"a": 4.28, "b": 9.634, "c": 12.196, "beta": 110.06}, "sites": [["As", "4e", 0.0988, 0.3074, 0.2342], ["As", "4e", 0.3759, 0.179, 0.0129], ["S", "4e", 0.0572, 0.706, 0.1224], ["S", "4e", 0.1669, 0.1027, 0.1516], ["S", "4e", 0.3868, 0.6222, 0.9006]], "relaxed_in": "r²SCAN+rVV10", "starting_structure": "a measured one from the Crystallography Open Database"}, "values": {"band_gap_by_G₀W₀_from_PBE_in_eV": 2.77, "least_direct_gap_by_G₀W₀_from_PBE_in_eV": 3.01, "excess_of_the_least_direct_gap_over_the_band_gap_by_G₀W₀_from_PBE_in_eV": 0.24}, "notes_on_the_results": {"notes": ["Band gap by G₀W₀: 2.77 eV, indirect, from the zone-boundary point k = (0.5, 0, 0) to a point near k = (0.07, 0.29, −0.31). The least direct gap is 3.01 eV, at Γ. Here k is in the reciprocal axes of the conventional cell.", "In PBE, G₀W₀'s two edge states lie 1.83 eV apart. With bare exact exchange in place of PBE's exchange and correlation they would lie 8.3 eV apart, so screening takes back 5.5 eV. The quasiparticles' weights Z are 0.74 at the top and 0.77 at the bottom.", "Convergence: 12 k-points, with the screening and the empty bands cut off at 100 eV, give an unconverged 2.67 eV. Extrapolating the mesh, from 8 and 12 points, changes that by 0.00 eV. Extrapolating the basis, by runs with harder PAW files and cutoffs of up to 260 eV on a coarser mesh, and by a remainder that is fitted to higher cutoffs in small cells, changes it by +0.10 eV. An edge lies between the mesh's points, where the correction is interpolated. The numerical error is about ±0.06 eV, mostly from the basis.", "Spin–orbit coupling changes r²SCAN's gap by under 0.02 eV."], "on_the_method": {"caveats": ["An edge lies between the mesh's points, where the correction is interpolated. The numerical error is about ±0.06 eV, mostly from the basis."], "uncertainty_of_the_calculation": {"band gap": "0.06 eV"}}}, "run_times": {"this_calculation": ["G₀W₀@PBE quasiparticle energies with their ground state, 3 runs (20 atoms): from 3.9 min (2 k-points, 2,369 bands, 165 eV screening cutoff) to 8.2 min (12 k-points, 1,168 bands, 100 eV screening cutoff) on 16 vCPUs (AMD EPYC), summing to 17 min.", "G₀W₀@PBE quasiparticle energies with their ground state, 2 runs (20 atoms, 2 k-points): 2.6 min (1,168 bands, 100 eV screening cutoff) and 4.3 min (1,250 bands, 105 eV screening cutoff) on 4 vCPUs (AMD EPYC).", "G₀W₀@PBE quasiparticle energies with their ground state (20 atoms, 2 k-points, 4,592 bands, 260 eV screening cutoff): 12 min on 60 vCPUs (AMD EPYC).", "r²SCAN+rVV10 single point with band energies (20 atoms, 20 k-points, bands at 6 k-points): 41 s on 4 vCPUs (AMD EPYC).", "r²SCAN single point (20 atoms, 20 k-points): 15 s on 4 vCPUs (Intel Xeon).", "r²SCAN single point (20 atoms, 84 k-points): 9 s on 16 vCPUs (Intel Xeon).", "r²SCAN single point with band energies, 3 runs (20 atoms, 20 k-points): from 7 s (bands at 37 k-points) to 15 s (bands at 72 k-points) on 16 vCPUs, summing to 33 s.", "r²SCAN single point with band energies (20 atoms, 20 k-points, bands at 3 k-points): 11 s on 4 vCPUs (Intel Xeon).", "r²SCAN+SOC single point with band energies (20 atoms, 20 k-points, with a search for the band edges over many further k-points): 36 min on 16 vCPUs (AMD EPYC).", "Together these used 27 vCPU-hours."]}}